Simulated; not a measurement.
{"formula": "Na3OBr", "space_group": "Pm-3m", "property": "effective masses", "method": {"name": "r²SCAN without spin–orbit coupling or phonons, as the bare bands' conductivity masses, averaged over each edge's carriers at 300 K", "program": "The DFT code and BoltzTraP2 26.3.1", "known_error": "We have no test on bands as narrow as its holes', whose masses depend strongly on the functional, and whose real carriers often hop as small polarons, while in our tests the electrons' masses of 12 semiconductors were 8% off HSE06's."}, "notes": ["The distance to the next band is the least at one k-point, among the states within 0.1 eV of the edge.", "Spin–orbit coupling splits a degenerate valence top, and in our tests on nine cubic crystals made the holes' density-of-states mass 1.8 times lighter.", "The remaining notes are on the crystal's structure and ground state.", "The gap in r²SCAN is typically 20 to 30% too narrow, by our tests."], "values": {"electron_mass_mₑ": 0.34, "electron_density_of_states_mass_mₑ": 0.33, "effective_density_of_conduction_states_at_300_K_per_cm3": 4.8e+18, "conduction_bottom_at": "Γ", "distance_to_the_next_conduction_band_eV": 2.71, "hole_mass_mₑ": 5.6, "hole_density_of_states_mass_mₑ": 9.4, "effective_density_of_valence_states_at_300_K_per_cm3": 7.2e+20, "valence_top_at": "Γ", "distance_to_the_next_valence_band_eV": 0.0}, "structure": {"cell": {"a": 4.536}, "sites": [["Na", "3c", 0, 0.5, 0.5], ["O", "1b", 0.5, 0.5, 0.5], ["Br", "1a", 0, 0, 0]], "relaxed_in": "r²SCAN", "starting_structure": "a calculated one from the Materials Project"}, "ground_state": {"method": "r²SCAN", "program": "dft", "energy_above_hull_meV_per_atom": 0, "magnetic_order": "none"}, "notes_on_the_results": {"notes": ["Three bands meet at the valence top, to within 5 meV."]}, "run_times": {"this_property": ["r²SCAN single point with band energies, 6 runs (5 atoms, 5×5×5 k-mesh): from 3 s (bands at 3 k-points) to 8 s (bands at 320 k-points) on 4 vCPUs (AMD EPYC), summing to 32 s.", "BoltzTraP2, band interpolation and Boltzmann transport (5 atoms, 4 bands, 197 irreducible k-points): 26 s on 4 vCPUs (AMD EPYC).", "Together these used 3.9 vCPU-minutes."]}}